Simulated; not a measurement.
{"formula": "Co3U2O8", "space_group": "Pnnm", "property": "band gap", "method": {"name": "HSE06, without phonons or spin–orbit coupling", "program": "dft", "known_error": "We have no test on such magnets, and in our tests on four magnetic dioxides of actinides HSE06 missed the measured gap by 0.3 eV on average."}, "notes": ["Whether the gap is direct is judged in the zone of the magnetic cell, which is twice as large as the crystal's primitive cell and folds its bands.", "Excitations within a partly filled d shell can absorb light far below this gap.", "Spin–orbit coupling, which is left out, splits a partly filled f shell, and may change this gap markedly.", "The remaining notes are on the crystal's structure and ground state.", "The ground state's moments on uranium are the spins alone, without the orbital moments that spin–orbit coupling brings. The real moments on uranium, and their order, may be quite different, or they may vanish.", "r²SCAN+U can choose the wrong magnetic order, or give one to a crystal that really has none."], "caution": "The crystal's structure or ground state is in some doubt; see the notes after the results.", "structure": {"cell": {"a": 5.123, "b": 10.349, "c": 6.121}, "sites": [["Co", "2a", 0, 0, 0], ["Co", "4f", 0, 0.5, 0.2388], ["U", "4g", 0.4571, 0.2676, 0], ["O", "4g", 0.1989, 0.4111, 0], ["O", "4g", 0.3195, 0.9017, 0], ["O", "8h", 0.2036, 0.1493, 0.2318]], "relaxed_in": "r²SCAN+U (U = 2.3 eV on Co and 1 eV on uranium)", "starting_structure": "a measured one from the Crystallography Open Database"}, "values": {"band_gap_eV": 3.68, "gap_type": "indirect, but nearly direct", "least_direct_gap_eV": 3.7, "band_gap_with_spin_orbit_eV": null, "sizes_of_the_largest_moments_within_atomic_spheres_μB": {"Co": 2.58, "U": 0.87}}, "ground_state": {"method": "r²SCAN+U", "program": "dft", "energy_above_hull_meV_per_atom": 19, "band_gap_eV": 2.32, "band_gap_with_spin_orbit_eV": 2.08, "magnetic_order": "antiferromagnetic"}, "notes_on_the_results": {"notes": ["HSE06 with spin–orbit coupling isn't set up here for magnets. The change that the coupling makes in r²SCAN+U would leave a gap of 3.43 eV, but what it does to this partly filled shell there needn't hold in HSE06.", "The remaining notes are on the crystal's structure and ground state.", "The ground state's band edges weren't searched for again with spin–orbit coupling, so its gap with that may be too wide."]}, "run_times": {"this_property": ["HSE06 single point with band energies, 2 runs (52 atoms, 12 k-points, bands at 5 k-points, spin-polarised): 26 to 40 min each on 32 vCPUs (AMD EPYC).", "PBEsol+U single point, 2 runs (52 atoms, 4 k-points, spin-polarised): 2.0 to 2.5 min each on 4 vCPUs (AMD EPYC).", "PBEsol+U search for the lowest filling of the orbitals (52 atoms, 4 k-points, spin-polarised, light settings): 5.9 min on 16 vCPUs (AMD EPYC).", "Together these used 37 vCPU-hours."]}}